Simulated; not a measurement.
{"formula": "Rh2IrPt", "space_group": "P4/mmm", "property": "orbital make-up of the electronic states", "method": {"name": "r²SCAN, with Löwdin's projections of the states", "program": "our DFT code", "known_error": "In our tests on 61 crystals, our DFT code and VASP agreed within 0.05 eV on a centre and 1 point on a share nine times in ten, but another choice of orbitals often changes a share by 10 to 60% of itself, and typically moves a centre by 0.1 eV, or by 0.3 for an early metal's d and 0.7 for a metal's p."}, "notes": ["Our DFT code projects the states on free atoms' orbitals, made orthogonal by Löwdin's method, and our own script averages over energy, so counts and shares are approximate.", "A shell's centre is the mean energy of the middle 80% of its filled states, over all its element's atoms, and its marks are the means around their 10% and 90% points. Its count includes its share of the bonds, so a formally empty shell has one too.", "Energies are from the Fermi level, and states are counted down to −12 eV. A shell may have gaps between its marks, so its centre is a mean and needn't be a level. Weight in a distant band can pull a mark far out, and the centre too.", "Densities of states are of both spins, and are converged to about 5%, except beside narrow peaks and in dips. Those at the Fermi level are averaged over about 0.1 eV, so beside a steep edge they take in its tail.", "The rest of the states lies in shells that aren't named, such as most elements' outer s, or in no orbital, as between the atoms. Most metals' empty p shells aren't projected on, so their neighbours' counts and shares take in part of that weight.", "These states are calculated without spin–orbit coupling, which would split Ir 5d and Pt 5d."], "values": {"filled_shells": {"Rh 4d": {"electrons_per_atom": 8.2, "centre_eV": -3.13, "lower_mark_eV": -6.0, "upper_mark_eV": -0.7}, "Ir 5d": {"electrons_per_atom": 7.8, "centre_eV": -3.97, "lower_mark_eV": -6.5, "upper_mark_eV": -1.0}, "Pt 5d": {"electrons_per_atom": 8.9, "centre_eV": -3.69, "lower_mark_eV": -6.1, "upper_mark_eV": -1.0}}, "states_at_the_fermi_level_per_eV_per_atom": 1.02, "mean_states_per_eV_per_atom_in_ranges_from_the_fermi_level": {"−1.5 to 0 eV": 1.15, "−0.3 to 0 eV": 0.99, "0 to 0.3 eV": 1.13, "0 to 1.5 eV": 0.96}, "shares_at_the_fermi_level_percent": {"Rh 4d": 52, "Ir 5d": 24, "Pt 5d": 19, "the rest": 5}, "states_at_the_fermi_level_per_eV_per_atom_of_its_element": {"Rh 4d": 1.07, "Ir 5d": 0.98, "Pt 5d": 0.76}}, "structure": {"cell": {"a": 2.713, "c": 7.73}, "sites": [["Rh", "2g", 0, 0, 0.2405], ["Ir", "1c", 0.5, 0.5, 0], ["Pt", "1d", 0.5, 0.5, 0.5]], "relaxed_in": "r²SCAN", "starting_structure": "a calculated one from the Alexandria database"}, "ground_state": {"method": "r²SCAN", "program": "our DFT code", "energy_above_hull_meV_per_atom": 0, "magnetic_order": "none"}, "notes_on_the_results": {"notes": ["Within 1.5 eV of the Fermi level the density of states, per eV and atom and averaged over about 0.1 eV, is highest (1.81) at +0.40 eV. Within 1.5 eV of the Fermi level it is lowest (0.27) at the upper end of that range."]}, "run_times": {"this_property": ["Our DFT code, r²SCAN single point with density of states (4 atoms, 845 k-points, 5,184-point k-mesh for the density of states): 21 s on 4 vCPUs (AMD EPYC)."]}}